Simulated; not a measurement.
{"formula": "SrSeO3", "space_group": "P2_1/m", "property": "Raman spectrum", "method": {"name": "harmonic modes at Γ, from force constants, Born charges and Raman tensors by perturbation theory in r²SCAN, with Placzek's formula for a powder's areas at 532 nm and 300 K, off resonance", "program": "The DFT code, with our own scripts for the modes, their symmetries and their areas", "known_error": "In our tests on 40 insulators, half of 110 measured Raman lines were met within 1.4%, and nine in ten within 7%; the line of largest area was the one that is measured strongest in 8 of 10 crystals (whose spectra we took from memory), and no efficiency was set against a measured one."}, "notes": ["Strongest means of largest area. Widths aren't calculated, and a narrow line may stand taller.", "Only a few kinds of bond are examined in naming a mode's motion, so it may also stretch others.", "Wavevectors q are in the reciprocal axes of the conventional cell.", "The remaining notes are on the crystal's structure and ground state.", "The gap in r²SCAN is typically 20 to 30% too narrow, by our tests."], "caution": "Some of these results are doubtful; see the notes after them.", "values": {"lines_allowed_by_symmetry": 15, "strongest_line_cm-1": 808, "strongest_line_percent_of_area": 38, "strongest_line_efficiency_1e-9_per_cm_per_sr": 280, "total_efficiency_1e-9_per_cm_per_sr": 720, "lines": [{"frequency_cm-1": 85, "symmetry": "Bg", "area_percent_of_strongest": 4, "kinetic_energy_and_motion": "Sr 57%, Se 33%"}, {"frequency_cm-1": 87, "symmetry": "Ag", "area_percent_of_strongest": "<1", "kinetic_energy_and_motion": "Se 47%, Sr 34%, O 19%; shifts SeO₃ groups"}, {"frequency_cm-1": 110, "symmetry": "Bg", "area_percent_of_strongest": 5, "kinetic_energy_and_motion": "Se 36%, O 34%, Sr 30%"}, {"frequency_cm-1": 113, "symmetry": "Ag", "area_percent_of_strongest": 4, "kinetic_energy_and_motion": "Sr 62%, Se 27%"}, {"frequency_cm-1": 126, "symmetry": "Ag", "area_percent_of_strongest": 2, "kinetic_energy_and_motion": "Sr 65%, Se 24%"}, {"frequency_cm-1": 160, "symmetry": "Ag", "area_percent_of_strongest": 2, "kinetic_energy_and_motion": "Se 43%, Sr 36%, O 21%; shifts SeO₃ groups"}, {"frequency_cm-1": 176, "symmetry": "Bg", "area_percent_of_strongest": "<1", "kinetic_energy_and_motion": "O 91%; turns SeO₃ groups"}, {"frequency_cm-1": 215, "symmetry": "Bg", "area_percent_of_strongest": 3, "kinetic_energy_and_motion": "O 92%; turns SeO₃ groups"}, {"frequency_cm-1": 216, "symmetry": "Ag", "area_percent_of_strongest": 7, "kinetic_energy_and_motion": "O 94%; turns SeO₃ groups"}, {"frequency_cm-1": 372, "symmetry": "Bg", "area_percent_of_strongest": 14, "kinetic_energy_and_motion": "O 92%; bends SeO₃ groups"}, {"frequency_cm-1": 392, "symmetry": "Ag", "area_percent_of_strongest": 12, "kinetic_energy_and_motion": "O 92%; bends SeO₃ groups"}, {"frequency_cm-1": 458, "symmetry": "Ag", "area_percent_of_strongest": 6, "kinetic_energy_and_motion": "O 82%, Se 18%; bends SeO₃ groups"}, {"frequency_cm-1": 738, "symmetry": "Bg", "area_percent_of_strongest": 10, "kinetic_energy_and_motion": "O 80%, Se 20%; stretches Se–O antisymmetrically"}, {"frequency_cm-1": 743, "symmetry": "Ag", "area_percent_of_strongest": 91, "kinetic_energy_and_motion": "O 82%, Se 17%; stretches Se–O antisymmetrically"}, {"frequency_cm-1": 808, "symmetry": "Ag", "area_percent_of_strongest": 100, "kinetic_energy_and_motion": "O 88%; stretches Se–O symmetrically"}], "optical_modes_by_where_symmetry_allows_them": {"Raman": "9Ag + 6Bg", "infrared": "5Au + 7Bu"}, "mean_electronic_permittivity": 3.24}, "structure": {"cell": {"a": 4.469, "b": 5.476, "c": 6.55, "beta": 107.23}, "sites": [["Sr", "2e", 0.1563, 0.25, 0.2997], ["Se", "2e", 0.4326, 0.25, 0.8422], ["O", "2e", 0.8275, 0.25, 0.8899], ["O", "4f", 0.3222, 0.0103, 0.6708]], "relaxed_in": "r²SCAN", "starting_structure": "a measured one from the Crystallography Open Database"}, "ground_state": {"method": "r²SCAN", "program": "dft", "energy_above_hull_meV_per_atom": 0, "magnetic_order": "none"}, "notes_on_the_results": {"notes": ["The line at 743 cm⁻¹ is 91% as strong as the strongest, so a small error could make them change places.", "In the vibration at 808 cm⁻¹, with the largest move of an atom taken as 0.1 Å, the first-order changes of length include +0.06 to +0.11 Å for Se–O (1.70 Å long) and −0.04 to −0.01 Å for Sr–O (2.62 to 3.02 Å long, and changing most at 2.62).", "For the three strongest lines, the sites with at least 15% of the kinetic energy are: O2 (78%) in the Ag line at 808 cm⁻¹; O1 (74%) and Se (17%) in the Ag line at 743 cm⁻¹; O2 (57%) and O1 (35%) in the Bg line at 372 cm⁻¹. An element's sites are numbered in the structure's order.", "Its harmonic spectrum, by frozen waves, has a mode of 41i cm⁻¹ at q = (1/2, 0, 0), so the crystal may distort at 0 K, and all of this is for the undistorted structure."]}, "run_times": {"this_property": ["r²SCAN DFPT Γ-point phonons, permittivity and Born charges with their ground state (10 atoms, 60 k-points, further k-points of its own for the field's response): 18 s on 16 vCPUs (AMD EPYC).", "r²SCAN DFPT Raman tensors and χ⁽²⁾ with their ground state (10 atoms, 36 k-points, 80-point k-mesh for the density and further k-points of its own for the field's response): 36 s on 16 vCPUs (AMD EPYC).", "Together these used 14 vCPU-minutes."]}}